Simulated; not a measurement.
{"formula": "Ag5Fe2F12", "space_group": "C2/m", "property": "effective masses", "method": {"name": "r²SCAN+U without spin–orbit coupling or phonons, as the bare bands' conductivity masses, averaged over each edge's carriers at 300 K", "program": "The DFT code and BoltzTraP2 26.3.1"}, "notes": ["A carrier's mass is the harmonic mean over directions.", "The distance to the next band is the least at one k-point, among the states within 0.1 eV of the edge.", "The masses are averaged over magnetic domains.", "The moments are held in their order, which a real crystal may have lost at 300 K. Another order, even of nearly the same energy, can halve or double a heavy mass.", "Values are capped at 50 mₑ. A heavier mass is only rough, and the interpolation's noise can make it far too light.", "These masses can depend strongly on the U, and with the same U two codes differed by a quarter in one of our tests. Real carriers in such a crystal may hop as small polarons, which are left out.", "The remaining notes are on the crystal's structure and ground state.", "r²SCAN+U can choose the wrong magnetic order, or give one to a crystal that really has none."], "caution": "Some of these results are doubtful; see the notes after them.", "values": {"electron_mass_mₑ": 7.3, "electron_masses_by_direction_mₑ": {"along a": 4.0, "along b": 6.7, "normal to the ab plane": "over 50"}, "electron_density_of_states_mass_mₑ": 7.2, "effective_density_of_conduction_states_at_300_K_per_cm3": 4.8e+20, "distance_to_the_next_conduction_band_of_its_spin_eV": 0.35, "hole_mass_mₑ": 6.7, "hole_masses_by_direction_mₑ": {"along b": 3.9, "along a": 5.4, "normal to the ab plane": "over 50"}, "hole_density_of_states_mass_mₑ": 6.7, "effective_density_of_valence_states_at_300_K_per_cm3": 4.4e+20, "distance_to_the_next_valence_band_of_its_spin_eV": 0.14}, "structure": {"cell": {"a": 12.744, "b": 6.133, "c": 7.426, "beta": 108.82}, "sites": [["Ag", "2a", 0, 0, 0], ["Ag", "4i", 0.2891, 0, 0.0987], ["Ag", "4i", 0.3011, 0, 0.6925], ["Fe", "4h", 0, 0.2512, 0.5], ["F", "4i", 0.0042, 0, 0.669], ["F", "4i", 0.4966, 0, 0.3227], ["F", "8j", 0.1317, 0.2344, 0.0583], ["F", "8j", 0.1553, 0.2645, 0.5774]], "relaxed_in": "r²SCAN+U (U = 2.5 eV on Fe)", "starting_structure": "a calculated one from the Alexandria database"}, "ground_state": {"method": "r²SCAN+U", "program": "dft", "energy_above_hull_meV_per_atom": 52, "magnetic_order": "antiferromagnetic"}, "notes_on_the_results": {"notes": ["Electrons: 3.96 mₑ along a, 6.66 along b and 110 normal to the ab plane, with a harmonic mean of 7.28. Their density-of-states mass, with all bands and valleys, is 7.16 mₑ. At the edge's own wavevector, the next band of its spin lies 0.46 eV higher. Among the states within 0.1 eV of the edge, that vertical distance falls to about 0.35 eV.", "Holes: 3.85 mₑ along b, 5.40 along a and 300 normal to the ab plane, with a harmonic mean of 6.69. Their density-of-states mass, with all bands and valleys, is 6.74 mₑ. At the edge's own wavevector, the next band of its spin lies 0.28 eV lower. Among the states within 0.1 eV of the edge, that vertical distance falls to about 0.14 eV.", "The gap of these bands, 0.61 eV, is well under HSE06's, 1.94, but HSE06 can overstate the gaps of such compounds, so either may be the nearer.", "The magnetic cell is twice as large as the crystal's primitive cell. That folds the bands, so the next band can be the same one, brought from another wavevector.", "The remaining notes are on the crystal's structure and ground state.", "The crystal has moments on Ag, which has no U, and in our tests on such compounds the gap in r²SCAN+U was typically a third of HSE06's."], "on_the_method": {"known_error": "We have no test on magnets or on bands as narrow as its electrons' and holes', whose masses depend strongly on the functional and the U, and whose real carriers often hop as small polarons."}}, "run_times": {"this_property": ["r²SCAN+U single point with band energies, 7 runs (38 atoms, 90 k-points, spin-polarised): from 71 s (bands at 58 k-points) to 2.9 min (bands at 160 k-points) on 16 vCPUs (AMD EPYC), summing to 16 min.", "BoltzTraP2, band interpolation and Boltzmann transport (38 atoms, 20 bands, 313 irreducible k-points): 9 s on 4 vCPUs (Intel Xeon).", "Together these used 4.3 vCPU-hours."]}}